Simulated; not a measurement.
{"formula": "CsNdS2", "space_group": "P6_3/mmc", "property": "band gap", "method": {"name": "HSE06, without phonons or spin–orbit coupling", "program": "our DFT code", "known_error": "In our tests on six semiconductors with 4f electrons in the core, HSE06's gap was narrower than the measured one, mostly an edge of absorption, by 0.35 eV on average and by up to 0.6."}, "notes": ["Real 4f levels can lie within the gap, and absorb light below it.", "The remaining notes are on the crystal's structure and ground state.", "Nd is calculated as trivalent, with its 4f electrons held in the core, so their moment and levels are left out. Its PAW file is pslibrary's, regenerated with an added f projector that was set by agreement with VASP."], "structure": {"cell": {"a": 4.204, "c": 16.089}, "sites": [["Cs", "2c", "1/3", "2/3", 0.25], ["Nd", "2a", 0, 0, 0], ["S", "4f", "1/3", "2/3", 0.5946]], "relaxed_in": "r²SCAN+rVV10", "starting_structure": "a calculated one from the Materials Project"}, "values": {"band_gap_eV": 3.07, "gap_type": "indirect", "valence_top_at": "Γ", "conduction_bottom_at": "M", "least_direct_gap_eV": 3.5, "least_direct_gap_at": "M"}, "ground_state": {"method": "r²SCAN+rVV10", "program": "our DFT code", "energy_above_hull_meV_per_atom": 0, "band_gap_eV": 2.48, "magnetic_order_without_4f_moments": "none"}, "run_times": {"this_property": ["Our DFT code, HSE06 single point (8 atoms, 72 k-points): 43 s on 16 vCPUs (AMD EPYC)."]}}